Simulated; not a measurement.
{"what": "Modifying a surface, as before an etch: Cl replaced by F, on Si₀.₅Ge₀.₅(100)-(2×1), with one Cl on each dimer atom", "coverage": "1 exchange in the cell, which is 0.8 per nm², or 1/8 for each (1×1) cell of the unreconstructed face", "series": "The coverage changes, through 1, 2, 4, 6 and 8 in the cell.", "method": "Plane-wave PAW DFT in our DFT code, with a smooth cutoff centred on 570 eV, a Γ-centred 3×3 mesh, a dipole correction, and Gaussian smearing of 0.02 eV, extrapolated to zero. Slabs and gases were relaxed in r²SCAN+rVV10. RPBE, rev-vdW-DF2 and HSE06 are single points on the r²SCAN+rVV10 structures and lattice, and of those only rev-vdW-DF2 has dispersion. The cell keeps the untreated lattice, so a modified layer can be strained. Energies have no zero-point, thermal or spin–orbit terms, and none is a barrier. Each slab's energy had a search for lower electronic states, spin-polarised ones included (a lighter one in HSE06). Each gas is the lowest of a few shapes, in each functional's own lowest spin, which needn't be the measured ground state.", "starting_surface": "Cl₈Ge₂₈H₁₆Si₂₈, over 122.5 Å². The slab was cut from the bulk crystal, with 7 atomic layers and an H-capped back. The lowest 2 layers and their H are held. The alloy is one random arrangement, with each layer half Ge and every dimer Si–Ge, whereas Ge gathers at a real face.", "search": "Basin hopping with short anneals, on the learned potentials PET-MAD-XS and PET-MAD-S (1.6), which have no spin, tried 4,728 structures, with the added atoms on the surface, in its bonds and beneath it. The surface's own atoms could move, but none was added or lost beyond the exchange, which fixes only the net composition. A structure didn't count if a molecule had come off, if two like added atoms had bonded, if one lay among the held atoms, or if it stood over 6 Å above the starting top. Nor did a plain overlayer beneath which Si and Ge had changed places, though in r²SCAN+rVV10 two such exchanges together lowered the bare face's mean reaction energies with H, F, Cl and Br by 1 to 14% (0.06 to 0.77 eV a cell). DFT calculated 5 of them and relaxed 2, with PET-MAD-S choosing the optimiser's steps. The lowest in this cell needn't be the real surface's form, nor one that it can reach.", "known_errors": "This kind's check against measurements passed for structures, and missed for energies and levels. In r²SCAN+rVV10, 25 bond lengths of adatoms on metals, Si and Ge were off by a mean 1.3% (0.03 Å), and the commonest site was right in all 30 layers, though for I on Ni(100) the lowest structure was a rebuilt one, and not the measured overlayer. It overbound H, O, Cl and I on metals by a mean 12% of the bond to the free atom (0.41 eV in 14 cases, against a mark of 8%), and by 28% in the four with a halogen. On those 14, rev-vdW-DF2 erred by 12% and RPBE by 5%. They take the lowest calculated coverage, which can be below the measured one. In r²SCAN+rVV10, eight changes of a work function, ionisation energy or electron affinity were off by a mean 38% (0.51 eV, against a mark of 25%), and 11 of 12 measured signs were right. The largest error was 87% (2.6 eV), for O on diamond, where the search found a rebuilt layer that the real surface needn't have. No binding energy was checked on a semiconductor. Against nine measured enthalpies of reactions among main-group gases, the bare electronic energies were off by a mean 2% (0.16 eV) in r²SCAN+rVV10, 8% in RPBE, 5% in rev-vdW-DF2 and 2% in HSE06. Against four of tungsten's fluorides, which also lack spin–orbit coupling, r²SCAN+rVV10 overbound by a mean 7% (0.9 eV). Removal energies haven't been checked against measurements, and aren't etch rates. They can jump by several eV between coverages, with how well the hole heals. Of about 1,600 whose remaining atoms another calculation also reached, a fifth were over 10% lower with the rest in its lowest known form. RPBE's removal energies can be far below the others'. In one test each on Si, TiN and HfO₂, relaxing the slabs in RPBE at its own volume raised them by 1, 5 and 19% (up to 0.65 eV), which closed under a fifth of that difference. A second search, twice as hard and from another seed, ended over 0.05 eV a cell above or below the first in 3 of 78 plain overlayers, and in 33 of 76 rebuilt layers. Those 33 differed by a median 3% of the mean reaction energy (0.04 eV), and four by over 10%. On the same structures and one k-point, VASP differed from our DFT code by a mean 0.7% in both 173 reaction energies (0.01 eV) and 100 removal energies (0.03 eV).", "lowest_structure_in_r²SCAN+rVV10": "The added atoms lie on the surface, and break none of its back bonds.", "reaction_energies_eV (negative is downhill)": [{"reaction": "Cl(surface) + HF(g) → F(surface) + HCl(g)", "mean_from_the_starting_surface": {"r²SCAN+rVV10": -0.17, "RPBE": -0.26, "rev-vdW-DF2": -0.13, "HSE06": -0.2}, "methods_on_its_sign": "they agree"}, {"reaction": "Cl(surface) + 1/2 F₂(g) → F(surface) + 1/2 Cl₂(g)", "mean_from_the_starting_surface": {"r²SCAN+rVV10": -2.03, "RPBE": -2.05, "rev-vdW-DF2": -1.98, "HSE06": -2.13}, "methods_on_its_sign": "they agree"}], "taking_off_an_atom": {"about": "The energy to take one atom of the surface into the gas, alone or with ligands from within 5 Å. PET-MAD-S ranked up to 12 unlike atoms that have enough within that reach, mostly with only their own and the nearest others, and DFT relaxed what the easiest of those left behind. That had no further search, so each value is an upper bound on its reaction's energy in this cell. A lone atom was taken from a modified site. Bonds and moves are net changes, since a like atom can drop into the hole. Only these products were tried.", "from_this_surface": [{"leaves_as": "SiF(g)", "its_unpaired_electrons_in_r²SCAN+rVV10": 1, "energy_eV": {"r²SCAN+rVV10": 5.62, "RPBE": 4.46, "rev-vdW-DF2": 4.89, "HSE06": 5.45}, "methods_on_the_sign": "they agree", "bonds_cut": {"Si–Si": 1, "Ge–Si": 2}, "its_ligands": "It had 1 of its 1 ligand already.", "atoms_tried": 2, "largest_move_of_the_rest_Å": 1.26, "with_the_rest_in_its_lowest_known_form": {"about": "Another calculation reached a lower structure of the remaining atoms, from another starting surface on the same held atoms. Getting there from this one may take several hops, which weren't calculated.", "energy_eV": {"r²SCAN+rVV10": 4.68, "RPBE": 3.96, "rev-vdW-DF2": 4.07, "HSE06": 4.6}}}], "from_the_starting_surface": [{"leaves_as": "SiCl(g)", "its_unpaired_electrons_in_r²SCAN+rVV10": 1, "energy_eV": {"r²SCAN+rVV10": 5.52, "RPBE": 4.19, "rev-vdW-DF2": 4.82, "HSE06": 5.25}, "methods_on_the_sign": "they agree", "bonds_cut": {"Ge–Si": 3}, "its_ligands": "It had 1 of its 1 ligand already.", "atoms_tried": 5, "largest_move_of_the_rest_Å": 1.07, "with_the_rest_in_its_lowest_known_form": {"about": "Another calculation reached a lower structure of the remaining atoms, from another starting surface on the same held atoms. Getting there from this one may take several hops, which weren't calculated.", "energy_eV": {"r²SCAN+rVV10": 4.73, "RPBE": 3.87, "rev-vdW-DF2": 4.17, "HSE06": 4.58}}}, {"leaves_as": "GeCl(g)", "its_unpaired_electrons_in_r²SCAN+rVV10": 1, "energy_eV": {"r²SCAN+rVV10": 5.09, "RPBE": 3.73, "rev-vdW-DF2": 4.45, "HSE06": 4.82}, "methods_on_the_sign": "they agree", "bonds_cut": {"Ge–Ge": 2, "Ge–Si": 1}, "its_ligands": "It had 1 of its 1 ligand already.", "atoms_tried": 6, "largest_move_of_the_rest_Å": 0.96, "with_the_rest_in_its_lowest_known_form": {"about": "Another calculation reached a lower structure of the remaining atoms, from another starting surface on the same held atoms. Getting there from this one may take several hops, which weren't calculated.", "energy_eV": {"r²SCAN+rVV10": 4.63, "RPBE": 3.32, "rev-vdW-DF2": 3.97, "HSE06": 4.39}}}]}, "the_modified_layer": {"about": "All in r²SCAN+rVV10, as means over each group. For the surface's own atoms, two numbers are the values before and after the modification. Bonds are judged by distance. A back bond joins two of the starting surface's atoms, other than H and terminal groups, and counts as broken once it's 25% longer or another atom has gone into it. ICOHP (more negative for a stronger covalent bond, and not a bond energy) and the bond order ICOBI come from our DFT code's own, still provisional projection, and compare only between bonds of the same elements. Bader's charges are left out where their basins are in doubt. Löwdin's depend on the projection, and show only trends.", "added_atoms": [{"atoms": "1 F, bonded to 1 Si", "height_over_those_Å": 1.49, "Bader_charge_e": -0.87, "Löwdin_charge_e": -0.45, "F–Si": {"length_Å": 1.595, "ICOHP_eV": -8.31, "ICOBI": 0.69}}], "lowest_and_highest_added_atom_over_the_starting_top_Å": [-0.56, -0.56], "mean_distance_to_the_nearest_like_added_atom_Å": {"F": 11.07}, "the_surface's_atoms": [{"atoms": "1 Si, bonded to 1 F of the added atoms", "rise_Å": -0.01, "Bader_charge_e": [0.94, 1.09], "change_of_Löwdin_charge_e": 0.34, "back_bonds_an_atom": {"before": 3.0, "kept": 3.0}, "kept_back_bonds": {"to": "Ge, Si", "length_Å": [2.398, 2.398], "ICOHP_eV": [-5.27, -5.43], "ICOBI": [0.861, 0.862]}}], "broken_back_bonds_in_the_cell": 0}, "levels_eV": {"about": "The edges are the highest filled and lowest empty levels on the mesh, from the vacuum over the top face. The whole slab's are often states of its untreated back, so the upper half's take only levels with a third or more of their weight above about the starting slab's middle, and can jump by 1 eV or more as a level crosses that share. They are a thin slab's, which may be surface states, and aren't the bulk's ionisation energy or electron affinity.", "edges": {"r²SCAN+rVV10": {"before": {"whole_slab": [-6.29, -5.0], "upper_half": [-6.29, -5.0]}, "after": {"whole_slab": [-6.36, -5.08], "upper_half": [-6.36, -5.08]}}, "HSE06": {"before": {"whole_slab": [-6.58, -4.89], "upper_half": [-6.58, -4.89]}, "after": {"whole_slab": [-6.66, -4.97], "upper_half": [-6.66, -4.97]}}}, "rise_of_the_vacuum_level_over_the_held_atoms'_potential": {"r²SCAN+rVV10": 0.07, "RPBE": 0.07, "rev-vdW-DF2": 0.07, "HSE06": 0.07}}, "other_structures": {"others_that_r²SCAN+rVV10_relaxed_to_within_0.01_to_0.2_eV_a_cell": 0, "some_with_other_sites_or_bonds (which needn't be the next lowest)": [{"r²SCAN+rVV10_energy_above_this_one_eV_a_cell": 0.38, "added_atoms": "1 F bonded to 1 Si. Broken bonds of the surface's own: 1."}]}, "structure": {"about": "Relaxed in r²SCAN+rVV10, in Cartesian Å, and without its 56 deepest atoms.", "cell": [[11.067, 0.0, 0.0], [0.0, 11.067, 0.0], [0.0, 0.0, 31.0]], "added": ["F 5.37 0.02 12.62"], "others": ["Cl 8.25 2.83 13.18", "Cl 2.72 2.68 13.15", "Cl 2.81 8.45 13.13", "Cl 11.00 5.55 13.09", "Cl 8.21 8.37 13.08", "Cl 5.55 5.63 13.04", "Cl 11.05 0.07 12.99", "Si 10.54 6.04 11.16", "Ge 7.76 3.33 11.13", "Si 5.01 0.44 11.12", "Si 6.04 5.10 11.12", "Ge 3.27 2.18 11.12", "Ge 2.25 8.89 11.09", "Ge 8.80 7.79 11.09", "Si 0.48 10.61 11.08", "Ge 6.84 1.41 9.94", "Ge 4.22 4.10 9.94", "Ge 1.29 6.96 9.93", "Si 9.77 9.63 9.89", "Ge 9.65 4.23 9.87", "Si 6.97 6.85 9.84", "Si 4.10 9.76 9.84", "Si 1.43 1.30 9.82"]}, "beyond_DFT": {"method": "The RPA is exact exchange and the random-phase approximation's correlation on PBEsol's orbitals, in our DFT code, as single points without spin on the r²SCAN+rVV10 structures, and rSE adds renormalised single excitations. The slabs have one shifted k-point, or 2×2 where that needed a large correction, and 10 Å or more of vacuum, and the response a cutoff of 200 eV, with our DFT code's own corrections for the mesh and that cutoff. A 2×2 mesh moved three such energies by at most 2%, and six with large corrections by 1 to 22% (about 0.02 eV at most). 400 eV moved three on Si(100) by about 1%. These values haven't been checked against measurements.", "k_mesh": "1×1", "reaction": "Cl(surface) + HF(g) → F(surface) + HCl(g)", "mean_from_the_starting_surface_eV": {"RPA": -0.14, "RPA+rSE": -0.24}}, "run_times": ["r²SCAN+rVV10 relaxation of the starting surface in our DFT code, with other functionals' single points (80 atoms): 622 s on 16 vCPUs (AMD EPYC).", "r²SCAN+rVV10 relaxations of a gas in our DFT code, with other functionals' single points, 7 runs (2 atoms): 93 to 1,851 s each on 8 vCPUs (AMD EPYC).", "relaxations with the treatment undone, on the learned potential PET-MAD-S (1.6): 101 s on 16 vCPUs (AMD EPYC 9755).", "r²SCAN+rVV10 relaxations of the surfaces that products leave behind, in our DFT code, with other functionals' single points, 2 runs (78 atoms): 2,390 to 17,823 s each on 16 vCPUs (AMD EPYC 9755, Intel Xeon).", "HSE06 single points in our DFT code, from r²SCAN+rVV10's states, 2 runs (78 to 80 atoms): 2,720 to 5,052 s each on 32 vCPUs (AMD EPYC 9755, Intel Xeon).", "a look for atoms to remove, on the learned potential PET-MAD-S (1.6), 2 runs: 23 to 67 s each on 16 vCPUs (Intel Xeon).", "basin hopping on the learned potentials PET-MAD-XS and PET-MAD-S (1.6), 2 runs (80 atoms): 769 to 821 s each on 16 vCPUs (AMD EPYC).", "r²SCAN+rVV10 relaxations of a coverage's candidates in our DFT code, with other functionals' single points (80 atoms): 2,697 s on 16 vCPUs (AMD EPYC 9755).", "the RPA on PBEsol's orbitals, in our DFT code, 3 runs (2 to 80 atoms): 12 to 59 s each on one H100.", "the RPA on PBEsol's orbitals, in our DFT code (2 atoms): 10 s on one H200."]}